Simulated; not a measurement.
{"formula": "Nb2PdS6", "space_group": "C2/m", "property": "Bader charges", "method": {"name": "r²SCAN+rVV10, with Bader's analysis of the density", "program": "our DFT code", "known_error": "In our tests on over 100 crystals, our DFT code's and VASP's mean charges of an element differed by 0.01 e in the median, and by about 0.3 e at most, in perchlorates, where our DFT code's match a calculation with all the electrons."}, "notes": ["Sites are numbered by element in the order of the structure's list, and are given only where an element's atoms differ by 0.05 e or more.", "A Bader charge is not an oxidation state: in a salt it's usually smaller, and in an alloy it also counts how the atoms share the space.", "Our own script averages the atoms' charges, and gives any maximum of the density on a bond between two like atoms of a non-metal or metalloid to those atoms.", "Electrons between the atoms, as in an electride, count as an atom's unless the density has a maximum there."], "values": {"mean_charges_e": {"Pd": 0.3, "Nb": 1.94, "S": -0.7}, "charges_of_unlike_sites_e": {"S1": -0.66, "S2": -0.66, "S3": -0.78}, "mean_basin_volumes_Å3": {"Pd": 17.1, "Nb": 11.7, "S": 22.4}}, "structure": {"cell": {"a": 11.884, "b": 3.28, "c": 9.978, "beta": 115.81}, "sites": [["Pd", "2a", 0, 0, 0], ["Nb", "4i", 0.3158, 0, 0.7076], ["S", "4i", 0.0114, 0, 0.2402], ["S", "4i", 0.2174, 0, 0.1264], ["S", "4i", 0.34, 0, 0.4596]], "relaxed_in": "r²SCAN+rVV10", "starting_structure": "a calculated one from the Materials Project"}, "ground_state": {"method": "r²SCAN+rVV10", "program": "our DFT code", "energy_above_hull_meV_per_atom": 0, "magnetic_order": "none"}, "run_times": {"this_property": ["Our DFT code, r²SCAN+rVV10 single point with Bader charges (9 atoms, 525 k-points): 20 s on 16 vCPUs (Intel Xeon)."]}}